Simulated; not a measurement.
{"formula": "YSc5", "space_group": "R32", "property": "electric field gradients and quadrupole couplings", "method": {"name": "r²SCAN", "program": "dft", "known_error": "In our tests on 74 crystals, none a known magnet or with a U, 83 quadrupole couplings lay typically 10% from the measured ones, but small ones can be far off, and in four salts with nearly degenerate d orbitals Fe's Mössbauer splittings were mostly 1.6 to 3 times too large."}, "notes": ["The gradients are for atoms at rest. Vzz is the tensor's principal value of largest size. A coupling is the size of eQVzz/h, for the isotope's tabulated quadrupole moment Q (Stone, IAEA, INDC(NDS)-0833, 2021). A site's number counts its element's sites in the structure's order.", "The gradients are those of the magnetic state, whose order, uneven filling of the orbitals or slight distortion can give a site a gradient or an asymmetry that the structure's symmetry forbids. Where it makes a site's atoms differ, the largest is given. An NQR line leaves out the hyperfine field of that order, which would split it.", "The remaining notes are on the crystal's structure and ground state.", "r²SCAN can give a metal moments that are too large, or that the real one lacks, and can choose the wrong order."], "caution": "Some of these results are doubtful; see the notes after them.", "structure": {"cell": {"a": 5.803, "c": 16.267}, "sites": [["Y", "3a", 0, 0, 0], ["Sc", "6c", 0, 0, 0.3317], ["Sc", "9e", 0.6741, 0, 0.5]], "relaxed_in": "r²SCAN", "starting_structure": "a calculated one from the Alexandria database"}, "values": {"sites": {"Y": {"Vzz_1e21_V_per_m2": 0.04}, "Sc1": {"Vzz_1e21_V_per_m2": -0.12, "asymmetry": 0.0, "Vzz_axis": "along c", "isotope": "45Sc", "quadrupole_coupling_size_MHz": 0.625, "highest_NQR_line_MHz": 0.134}, "Sc2": {"Vzz_1e21_V_per_m2": 0.43, "asymmetry": 0.16, "Vzz_axis": "at 76° to its shortest bond (to Sc)", "isotope": "45Sc", "quadrupole_coupling_size_MHz": 2.26, "highest_NQR_line_MHz": 0.484}}}, "ground_state": {"method": "r²SCAN", "program": "dft", "energy_above_hull_meV_per_atom": 28, "magnetic_order": "ferromagnetic"}, "notes_on_the_results": {"notes": ["At Y, a coarser mesh of k-points may change the gradient by up to a quarter, or by 0.04 × 10²¹ V/m² where it is small.", "At Y the asymmetry comes out as 0.00. Only Vzz is given as a value, and it shows only that the gradient is near zero, since in a metal so small a one may be mostly the k-mesh's noise."]}, "run_times": {"this_property": ["r²SCAN single point with electric field gradients, 2 runs (6 atoms, spin-polarised): 39 s (11×11×11 k-mesh) and 63 s (14×14×14 k-mesh) on 16 vCPUs (AMD EPYC)."]}}